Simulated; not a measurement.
{"material": "amorphous Ga₀.₉Be₀.₁O₁.₀₅N₀.₂₆ on GaN", "family": "amorphous insulators on GaN and silicon carbide", "design": {"channel": "GaN", "host": "Ga", "guest": "Be", "share": 0.1, "nitrogen": 0.2}, "what": "one periodic stack of amorphous Ga₀.₉Be₀.₁O₁.₀₅N₀.₂₆ and GaN(0001), with two interfaces", "formula": "Be6Ga173H18N137O69", "method": "Quenched from the melt with the learned potential PET-MAD, and partly relaxed in r²SCAN with the channel's inner planes held. The barriers use this stack's line-up, HSE06 edges for the channel, and dielectric-dependent PBE0 edges for the vibrating glass. The channel is two mirrored halves, whose backs are capped with hydrogen and face each other across a gap.", "check_against_measurements": {"summary": "Barriers for holes were compared with 18 photoemission values from three groups, mostly of simple oxides on GaN. A change of insulator within one group's values was 0.63 eV off, against 1.03 eV for predicting no change, but among the metal oxides alone it was hardly better than predicting no change. Barriers for electrons failed the same check (1.6 eV off, no better than no change), and oxynitrides, the interface's own dipole and the other properties are unchecked.", "properties": {"barrier for holes": {"bar": "missed, with an error in a change of 0.63 eV, where 0.5 was allowed and predicting no change gives 1.03", "least_change_taken_as_resolved": "0.65 eV"}}, "failed": {"barrier for electrons": "an error in a change of 1.63 eV, against a bar of 0.50 and 1.60 for predicting no change"}}, "known_limit": "Against 12 measured cases on GaN and SiC, ten of this method's conduction edges were within about 0.8 eV, as often high as low. MgO's was about 3 eV too low, and that of an oxide of Al and Ti 1.5 eV too high. So a change in the barrier for electrons between insulators was no better than predicting none.", "caveats": ["By our own rule, a cell is partly crystallised if its cations' strongest Bragg peak is over half a perfect crystal's. Glassy ones have 0.15 to 0.4 of it, and some lie between.", "The hybrid's gaps of these glasses can miss those of real films by about 2 eV either way. Silica's is 9.9 eV against a measured 8.9 (Afanas'ev and Stesmans, 2000), and MgO's barriers on GaN are 2.3 eV for holes and 0.1 for electrons, against a measured 1.2 and 2.8 (Supardan and colleagues, 2019)."], "against_photoemission": "This very pair wasn't compared. In the check's Ga₂O₃ on GaN, the insulator's conduction edge over the channel's valence edge is 0.38 eV below one group's measured value, and the barrier for holes is within 0.1 eV of one group's measured value. Nitrogen moves the valence edge, and this design may miss by another amount.", "quench_ps": 14.1, "partly_crystallised": false, "strongest_bragg_peak_of_the_cations": 0.232, "barriers_ev": {"electrons": 0.938, "holes": -0.054}, "r2scan_gap_at_one_k_point_ev": 1.255, "largest_force_left_ev_angstrom": 0.095, "structure_from_learned_potential": {"lattice_angstrom": [[9.567, 5.524, 0.0], [-9.567, 5.524, 0.0], [0.0, 0.0, 48.117]], "sites_fractional": [["Ga", 0.0068, 0.499, 0.582], ["Ga", 0.1698, 0.8326, 0.5807], ["Ga", 0.0022, 0.9951, 0.5807], ["Ga", 0.1697, 0.3325, 0.5797], ["Ga", 0.3411, 0.674, 0.5856], ["Ga", 0.3313, 0.1657, 0.5842], ["Ga", 0.5024, 0.4968, 0.582], ["Ga", 0.6733, 0.832, 0.5822], ["Ga", 0.5076, 0.0052, 0.5836], ["Ga", 0.6669, 0.3319, 0.5826], ["Ga", 0.8408, 0.663, 0.5852], ["Ga", 0.8344, 0.1565, 0.5837], ["N", 0.1732, 0.6665, 0.5696], ["N", 0.3383, 0.0025, 0.5701], ["N", 0.1686, 0.1638, 0.5688], ["N", 0.3383, 0.5044, 0.5698], ["N", 0.5065, 0.8374, 0.5707], ["N", 0.4987, 0.3287, 0.5699], ["N", 0.673, 0.6619, 0.5702], ["N", 0.837, 0.9958, 0.5683], ["N", 0.6734, 0.1686, 0.5702], ["N", 0.8369, 0.4968, 0.5701], ["N", 0.0006, 0.8282, 0.569], ["N", 0.9979, 0.3274, 0.5696], ["Ga", 0.1681, 0.6664, 0.529], ["Ga", 0.3346, 0.0011, 0.5293], ["Ga", 0.1673, 0.1659, 0.5285], ["Ga", 0.3346, 0.5019, 0.5291], ["Ga", 0.5003, 0.8336, 0.5297], ["Ga", 0.4995, 0.3324, 0.5291], ["Ga", 0.6682, 0.6661, 0.5294], ["Ga", 0.8335, 0.9996, 0.5284], ["Ga", 0.6677, 0.1669, 0.5294], ["Ga", 0.8337, 0.5001, 0.5294], ["Ga", 0.9991, 0.8319, 0.5287], ["Ga", 0.9986, 0.332, 0.5289], ["N", 0.0, 0.5, 0.5158], ["N", 0.1667, 0.8333, 0.5158], ["N", 0.0, 0.0, 0.5158], ["N", 0.1667, 0.3333, 0.5158], ["N", 0.3333, 0.6667, 0.5158], ["N", 0.3333, 0.1667, 0.5158], ["N", 0.5, 0.5, 0.5158], ["N", 0.6667, 0.8333, 0.5158], ["N", 0.5, 0.0, 0.5158], ["N", 0.6667, 0.3333, 0.5158], ["N", 0.8333, 0.6667, 0.5158], ["N", 0.8333, 0.1667, 0.5158], ["Ga", 0.0, 0.5, 0.4752], ["Ga", 0.1667, 0.8333, 0.4752], ["Ga", 0.0, 0.0, 0.4752], ["Ga", 0.1667, 0.3333, 0.4752], ["Ga", 0.3333, 0.6667, 0.4752], ["Ga", 0.3333, 0.1667, 0.4752], ["Ga", 0.5, 0.5, 0.4752], ["Ga", 0.6667, 0.8333, 0.4752], ["Ga", 0.5, 0.0, 0.4752], ["Ga", 0.6667, 0.3333, 0.4752], ["Ga", 0.8333, 0.6667, 0.4752], ["Ga", 0.8333, 0.1667, 0.4752], ["N", 0.1667, 0.6667, 0.4619], ["N", 0.3333, 1.0, 0.4619], ["N", 0.1667, 0.1667, 0.4619], ["N", 0.3333, 0.5, 0.4619], ["N", 0.5, 0.8333, 0.4619], ["N", 0.5, 0.3333, 0.4619], ["N", 0.6667, 0.6667, 0.4619], ["N", 0.8333, 1.0, 0.4619], ["N", 0.6667, 0.1667, 0.4619], ["N", 0.8333, 0.5, 0.4619], ["N", 0.0, 0.8333, 0.4619], ["N", 1.0, 0.3333, 0.4619], ["Ga", 0.1667, 0.6667, 0.4212], ["Ga", 0.3333, 1.0, 0.4212], ["Ga", 0.1667, 0.1667, 0.4212], ["Ga", 0.3333, 0.5, 0.4212], ["Ga", 0.5, 0.8333, 0.4212], ["Ga", 0.5, 0.3333, 0.4212], ["Ga", 0.6667, 0.6667, 0.4212], ["Ga", 0.8333, 1.0, 0.4212], ["Ga", 0.6667, 0.1667, 0.4212], ["Ga", 0.8333, 0.5, 0.4212], ["Ga", 0.0, 0.8333, 0.4212], ["Ga", 1.0, 0.3333, 0.4212], ["N", 0.0, 0.5, 0.4079], ["N", 0.1667, 0.8333, 0.4079], ["N", 0.0, 0.0, 0.4079], ["N", 0.1667, 0.3333, 0.4079], ["N", 0.3333, 0.6667, 0.4079], ["N", 0.3333, 0.1667, 0.4079], ["N", 0.5, 0.5, 0.4079], ["N", 0.6667, 0.8333, 0.4079], ["N", 0.5, 0.0, 0.4079], ["N", 0.6667, 0.3333, 0.4079], ["N", 0.8333, 0.6667, 0.4079], ["N", 0.8333, 0.1667, 0.4079], ["Ga", 0.0, 0.5, 0.3672], ["Ga", 0.1667, 0.8333, 0.3672], ["Ga", 0.0, 0.0, 0.3672], ["Ga", 0.1667, 0.3333, 0.3672], ["Ga", 0.3333, 0.6667, 0.3672], ["Ga", 0.3333, 0.1667, 0.3672], ["Ga", 0.5, 0.5, 0.3672], ["Ga", 0.6667, 0.8333, 0.3672], ["Ga", 0.5, 0.0, 0.3672], ["Ga", 0.6667, 0.3333, 0.3672], ["Ga", 0.8333, 0.6667, 0.3672], ["Ga", 0.8333, 0.1667, 0.3672], ["N", 0.1667, 0.6667, 0.3539], ["N", 0.3333, 1.0, 0.3539], ["N", 0.1667, 0.1667, 0.3539], ["N", 0.3333, 0.5, 0.3539], ["N", 0.5, 0.8333, 0.3539], ["N", 0.5, 0.3333, 0.3539], ["N", 0.6667, 0.6667, 0.3539], ["N", 0.8333, 1.0, 0.3539], ["N", 0.6667, 0.1667, 0.3539], ["N", 0.8333, 0.5, 0.3539], ["N", 0.0, 0.8333, 0.3539], ["N", 1.0, 0.3333, 0.3539], ["H", 0.3333, 1.0, 0.3327], ["H", 0.1667, 0.1667, 0.3327], ["H", 0.3333, 0.5, 0.3327], ["H", 0.5, 0.8333, 0.3327], ["H", 0.6667, 0.6667, 0.3327], ["H", 0.6667, 0.1667, 0.3327], ["H", 0.8333, 0.5, 0.3327], ["H", 0.0, 0.8333, 0.3327], ["H", 1.0, 0.3333, 0.3327], ["Ga", 0.001, 0.5036, 0.0027], ["Ga", 0.1657, 0.8304, 0.0037], ["Ga", 0.0026, 0.9995, 0.9992], ["Ga", 0.1677, 0.3365, 0.0022], ["Ga", 0.3368, 0.6674, 0.0002], ["Ga", 0.3324, 0.1626, 0.0009], ["Ga", 0.4971, 0.4954, 0.9996], ["Ga", 0.6681, 0.8339, 0.0018], ["Ga", 0.5012, 0.9997, 0.0004], ["Ga", 0.6659, 0.3321, 0.0001], ["Ga", 0.828, 0.6631, 0.9998], ["Ga", 0.8357, 0.1702, 0.9995], ["N", 0.1698, 0.6651, 0.0148], ["N", 0.3348, 0.9981, 0.0146], ["N", 0.1658, 0.1663, 0.013], ["N", 0.336, 0.5003, 0.0139], ["N", 0.503, 0.8355, 0.0141], ["N", 0.499, 0.3302, 0.0134], ["N", 0.6629, 0.6634, 0.0133], ["N", 0.8377, 0.0037, 0.0125], ["N", 0.6683, 0.1671, 0.0129], ["N", 0.8309, 0.4999, 0.0134], ["N", 0.9951, 0.8303, 0.0133], ["N", 0.9991, 0.3343, 0.0139], ["Ga", 0.1678, 0.6663, 0.0549], ["Ga", 0.3344, 0.0003, 0.0547], ["Ga", 0.1665, 0.1662, 0.054], ["Ga", 0.3345, 0.5007, 0.0542], ["Ga", 0.5001, 0.8337, 0.0543], ["Ga", 0.5, 0.3331, 0.054], ["Ga", 0.6658, 0.6657, 0.054], ["Ga", 0.8344, 0.0011, 0.0537], ["Ga", 0.667, 0.1667, 0.0538], ["Ga", 0.8325, 0.5, 0.0542], ["Ga", 0.9986, 0.8329, 0.0541], ["Ga", 0.9995, 0.333, 0.0545], ["N", 0.0, 0.5, 0.0673], ["N", 0.1667, 0.8333, 0.0673], ["N", 0.0, 0.0, 0.0673], ["N", 0.1667, 0.3333, 0.0673], ["N", 0.3333, 0.6667, 0.0673], ["N", 0.3333, 0.1667, 0.0673], ["N", 0.5, 0.5, 0.0673], ["N", 0.6667, 0.8333, 0.0673], ["N", 0.5, 0.0, 0.0673], ["N", 0.6667, 0.3333, 0.0673], ["N", 0.8333, 0.6667, 0.0673], ["N", 0.8333, 0.1667, 0.0673], ["Ga", 0.0, 0.5, 0.108], ["Ga", 0.1667, 0.8333, 0.108], ["Ga", 0.0, 0.0, 0.108], ["Ga", 0.1667, 0.3333, 0.108], ["Ga", 0.3333, 0.6667, 0.108], ["Ga", 0.3333, 0.1667, 0.108], ["Ga", 0.5, 0.5, 0.108], ["Ga", 0.6667, 0.8333, 0.108], ["Ga", 0.5, 0.0, 0.108], ["Ga", 0.6667, 0.3333, 0.108], ["Ga", 0.8333, 0.6667, 0.108], ["Ga", 0.8333, 0.1667, 0.108], ["N", 0.1667, 0.6667, 0.1213], ["N", 0.3333, 1.0, 0.1213], ["N", 0.1667, 0.1667, 0.1213], ["N", 0.3333, 0.5, 0.1213], ["N", 0.5, 0.8333, 0.1213], ["N", 0.5, 0.3333, 0.1213], ["N", 0.6667, 0.6667, 0.1213], ["N", 0.8333, 1.0, 0.1213], ["N", 0.6667, 0.1667, 0.1213], ["N", 0.8333, 0.5, 0.1213], ["N", 0.0, 0.8333, 0.1213], ["N", 1.0, 0.3333, 0.1213], ["Ga", 0.1667, 0.6667, 0.1619], ["Ga", 0.3333, 1.0, 0.1619], ["Ga", 0.1667, 0.1667, 0.1619], ["Ga", 0.3333, 0.5, 0.1619], ["Ga", 0.5, 0.8333, 0.1619], ["Ga", 0.5, 0.3333, 0.1619], ["Ga", 0.6667, 0.6667, 0.1619], ["Ga", 0.8333, 1.0, 0.1619], ["Ga", 0.6667, 0.1667, 0.1619], ["Ga", 0.8333, 0.5, 0.1619], ["Ga", 0.0, 0.8333, 0.1619], ["Ga", 1.0, 0.3333, 0.1619], ["N", 0.0, 0.5, 0.1752], ["N", 0.1667, 0.8333, 0.1752], ["N", 0.0, 0.0, 0.1752], ["N", 0.1667, 0.3333, 0.1752], ["N", 0.3333, 0.6667, 0.1752], ["N", 0.3333, 0.1667, 0.1752], ["N", 0.5, 0.5, 0.1752], ["N", 0.6667, 0.8333, 0.1752], ["N", 0.5, 0.0, 0.1752], ["N", 0.6667, 0.3333, 0.1752], ["N", 0.8333, 0.6667, 0.1752], ["N", 0.8333, 0.1667, 0.1752], ["Ga", 0.0, 0.5, 0.2159], ["Ga", 0.1667, 0.8333, 0.2159], ["Ga", 0.0, 0.0, 0.2159], ["Ga", 0.1667, 0.3333, 0.2159], ["Ga", 0.3333, 0.6667, 0.2159], ["Ga", 0.3333, 0.1667, 0.2159], ["Ga", 0.5, 0.5, 0.2159], ["Ga", 0.6667, 0.8333, 0.2159], ["Ga", 0.5, 0.0, 0.2159], ["Ga", 0.6667, 0.3333, 0.2159], ["Ga", 0.8333, 0.6667, 0.2159], ["Ga", 0.8333, 0.1667, 0.2159], ["N", 0.1667, 0.6667, 0.2292], ["N", 0.3333, 1.0, 0.2292], ["N", 0.1667, 0.1667, 0.2292], ["N", 0.3333, 0.5, 0.2292], ["N", 0.5, 0.8333, 0.2292], ["N", 0.5, 0.3333, 0.2292], ["N", 0.6667, 0.6667, 0.2292], ["N", 0.8333, 1.0, 0.2292], ["N", 0.6667, 0.1667, 0.2292], ["N", 0.8333, 0.5, 0.2292], ["N", 0.0, 0.8333, 0.2292], ["N", 1.0, 0.3333, 0.2292], ["H", 0.3333, 1.0, 0.2504], ["H", 0.1667, 0.1667, 0.2504], ["H", 0.3333, 0.5, 0.2504], ["H", 0.5, 0.8333, 0.2504], ["H", 0.6667, 0.6667, 0.2504], ["H", 0.6667, 0.1667, 0.2504], ["H", 0.8333, 0.5, 0.2504], ["H", 0.0, 0.8333, 0.2504], ["H", 1.0, 0.3333, 0.2504], ["O", 0.2296, 0.9866, 0.918], ["O", 0.7202, 0.7621, 0.8185], ["N", 0.8246, 0.2844, 0.659], ["O", 0.1659, 0.8222, 0.9658], ["O", 0.5073, 0.4918, 0.6215], ["Ga", 0.013, 0.3601, 0.9473], ["Ga", 0.514, 0.8327, 0.9482], ["O", 0.8162, 0.84, 0.9094], ["O", 0.8296, 0.7508, 0.7597], ["O", 0.6735, 0.2478, 0.7048], ["O", 0.6623, 0.351, 0.6215], ["Ga", 0.3146, 0.5177, 0.7685], ["Ga", 0.4623, 0.4346, 0.8194], ["O", 0.395, 0.5473, 0.915], ["O", 0.7953, 0.8192, 0.6693], ["Ga", 0.4243, 0.8008, 0.6669], ["O", 0.9632, 0.6874, 0.8097], ["Ga", 0.3953, 0.5928, 0.8563], ["Ga", 0.045, 0.4401, 0.8759], ["Ga", 0.5252, 0.4373, 0.8751], ["N", 0.5067, 0.0008, 0.9596], ["O", 0.6382, 0.7709, 0.7188], ["O", 0.0245, 0.5013, 0.6209], ["O", 0.0398, 0.7507, 0.6675], ["O", 0.4608, 0.7553, 0.8349], ["Ga", 0.8499, 0.6041, 0.8897], ["Ga", 0.688, 0.302, 0.8811], ["Ga", 0.2163, 0.088, 0.8017], ["Ga", 0.2814, 0.6167, 0.9087], ["Ga", 0.321, 0.4047, 0.9394], ["O", 0.2517, 0.7578, 0.9214], ["O", 0.6828, 0.8058, 0.62], ["Ga", 0.0893, 0.6538, 0.7859], ["Ga", 0.7318, 0.3903, 0.7628], ["O", 0.3651, 0.6785, 0.963], ["O", 0.8274, 0.0498, 0.822], ["Ga", 0.1628, 0.2431, 0.8523], ["O", 0.1823, 0.0921, 0.8617], ["O", 0.8132, 0.6741, 0.7127], ["Ga", 0.572, 0.0489, 0.7057], ["Ga", 0.969, 0.0906, 0.7969], ["Ga", 0.8505, 0.6859, 0.6757], ["N", 0.309, 0.722, 0.7012], ["N", 0.573, 0.9921, 0.7983], ["O", 0.2445, 0.8277, 0.7662], ["O", 0.2164, 0.2455, 0.92], ["O", 0.9936, 0.1216, 0.6623], ["O", 0.3317, 0.9194, 0.667], ["Ga", 0.0818, 0.6681, 0.9418], ["O", 0.0059, 0.9949, 0.6194], ["Ga", 0.6487, 0.4776, 0.9423], ["O", 0.9977, 0.7108, 0.9135], ["Ga", 0.2199, 0.5163, 0.7027], ["Ga", 0.4948, 0.3334, 0.6393], ["Ga", 0.1411, 0.1684, 0.6362], ["N", 0.2872, 0.1242, 0.7656], ["N", 0.668, 0.4772, 0.9039], ["Ga", 0.1928, 0.8036, 0.6919], ["O", 0.3044, 0.1178, 0.9638], ["O", 0.8716, 0.0637, 0.7655], ["Be", 0.7038, 0.6594, 0.8447], ["O", 0.2389, 0.7234, 0.8115], ["Ga", 0.9861, 0.2842, 0.6732], ["Ga", 0.6694, 0.8193, 0.8902], ["Ga", 0.9814, 0.4015, 0.7495], ["O", 0.1327, 0.4937, 0.7745], ["O", 0.6639, 0.3319, 0.9609], ["Ga", 0.8289, 0.1508, 0.8524], ["Ga", 0.1902, 0.4974, 0.6354], ["Ga", 0.845, 0.9557, 0.6404], ["N", 0.3545, 0.6689, 0.6257], ["Ga", 0.33, 0.0028, 0.6348], ["O", 0.3441, 0.5304, 0.73], ["O", 0.5724, 0.9621, 0.7383], ["O", 0.5148, 0.6871, 0.6714], ["Ga", 0.4397, 0.3018, 0.7672], ["Ga", 0.546, 0.9938, 0.8876], ["Ga", 0.2822, 0.7671, 0.8484], ["Ga", 0.3923, 0.8364, 0.7876], ["O", 0.4858, 0.456, 0.9611], ["O", 0.1752, 0.847, 0.6189], ["Be", 0.6557, 0.7953, 0.6859], ["Ga", 0.3465, 0.0942, 0.8608], ["O", 0.844, 0.2095, 0.9603], ["Ga", 0.9465, 0.7019, 0.7383], ["Ga", 0.4628, 0.7442, 0.7301], ["O", 0.7922, 0.0801, 0.6199], ["Be", 0.979, 0.7207, 0.8416], ["O", 0.4125, 0.0728, 0.7164], ["O", 0.794, 0.6532, 0.9607], ["O", 0.6816, 0.9629, 0.8659], ["N", 0.2371, 0.6009, 0.8701], ["Ga", 0.6443, 0.8874, 0.8239], ["Ga", 0.5675, 0.1532, 0.8139], ["Ga", 0.5157, 0.2684, 0.7076], ["Ga", 0.2716, 0.9801, 0.7441], ["O", 0.5884, 0.6599, 0.8692], ["Ga", 0.6787, 0.1029, 0.6458], ["O", 0.0861, 0.4645, 0.9161], ["Ga", 0.848, 0.4532, 0.6374], ["O", 0.6788, 0.8443, 0.963], ["O", 0.8795, 0.4541, 0.8773], ["Ga", 0.1805, 0.8392, 0.8934], ["N", 0.9288, 0.5461, 0.7582], ["N", 0.0103, 0.2681, 0.8634], ["N", 0.4159, 0.4403, 0.7841], ["O", 0.89, 0.651, 0.6226], ["N", 0.6687, 0.1613, 0.9057], ["O", 0.4992, 0.2551, 0.874], ["O", 0.1086, 0.7616, 0.859], ["O", 0.1657, 0.3609, 0.9642], ["Ga", 0.6652, 0.1751, 0.9434], ["Be", 0.7426, 0.7364, 0.732], ["Ga", 0.3257, 0.9683, 0.9484], ["O", 0.0033, 0.5118, 0.964], ["O", 0.6233, 0.4938, 0.8391], ["O", 0.5981, 0.3047, 0.791], ["O", 0.1137, 0.8465, 0.7223], ["N", 0.6078, 0.9646, 0.6747], ["N", 0.1714, 0.4215, 0.6696], ["O", 0.7969, 0.2633, 0.7608], ["N", 0.3193, 0.1685, 0.6261], ["O", 0.6897, 0.2039, 0.8458], ["Be", 0.7682, 0.3486, 0.6826], ["O", 0.4333, 0.7158, 0.7688], ["Ga", 0.5186, 0.655, 0.6347], ["O", 0.4742, 0.324, 0.6763], ["Ga", 0.8247, 0.8273, 0.9458], ["O", 0.0232, 0.9535, 0.7999], ["Ga", 0.7069, 0.0622, 0.766], ["O", 0.164, 0.3273, 0.6177], ["O", 0.9948, 0.98, 0.9595], ["Ga", 0.8678, 0.779, 0.7967], ["O", 0.7949, 0.4956, 0.6717], ["O", 0.509, 0.0409, 0.622], ["O", 0.532, 0.8391, 0.91], ["O", 0.1463, 0.2106, 0.8122], ["Be", 0.0404, 0.7511, 0.635], ["O", 0.0289, 0.3829, 0.7147], ["N", 0.3569, 0.4056, 0.8532], ["O", 0.5803, 0.3752, 0.74], ["N", 0.3685, 0.9366, 0.8718], ["O", 0.3768, 0.106, 0.8219], ["Ga", 0.1605, 0.0856, 0.9373], ["O", 0.8516, 0.7012, 0.8586]]}, "structure_after_r2scan": {"lattice_angstrom": [[9.567, 5.524, 0.0], [-9.567, 5.524, 0.0], [0.0, 0.0, 48.117]], "sites_fractional": [["Ga", 0.0046, 0.4992, 0.5822], ["Ga", 0.1679, 0.8327, 0.5809], ["Ga", 0.0003, 0.996, 0.5812], ["Ga", 0.1681, 0.3329, 0.5801], ["Ga", 0.3384, 0.673, 0.5854], ["Ga", 0.3293, 0.1664, 0.5844], ["Ga", 0.5011, 0.4979, 0.5823], ["Ga", 0.6713, 0.8327, 0.5825], ["Ga", 0.5055, 0.0055, 0.5838], ["Ga", 0.6654, 0.3327, 0.5828], ["Ga", 0.8394, 0.6638, 0.5851], ["Ga", 0.8324, 0.1572, 0.584], ["N", 0.1709, 0.6667, 0.5695], ["N", 0.3365, 0.003, 0.5701], ["N", 0.1667, 0.1642, 0.5688], ["N", 0.3369, 0.5039, 0.5696], ["N", 0.5047, 0.8378, 0.5706], ["N", 0.4972, 0.3296, 0.5699], ["N", 0.6715, 0.6629, 0.5703], ["N", 0.8352, 0.9965, 0.5685], ["N", 0.6716, 0.1691, 0.5702], ["N", 0.8353, 0.4973, 0.57], ["N", 0.9994, 0.8296, 0.569], ["N", 0.9965, 0.3278, 0.5697], ["Ga", 0.1679, 0.6665, 0.5292], ["Ga", 0.3344, 0.0012, 0.5294], ["Ga", 0.1671, 0.166, 0.5287], ["Ga", 0.3345, 0.5017, 0.5293], ["Ga", 0.5002, 0.8338, 0.5298], ["Ga", 0.4993, 0.3325, 0.5293], ["Ga", 0.6681, 0.6662, 0.5296], ["Ga", 0.8334, 0.9998, 0.5287], ["Ga", 0.6676, 0.167, 0.5296], ["Ga", 0.8336, 0.5001, 0.5295], ["Ga", 0.999, 0.8321, 0.5289], ["Ga", 0.9984, 0.332, 0.5292], ["N", 0.0, 0.5, 0.5158], ["N", 0.1667, 0.8333, 0.5158], ["N", 0.0, 0.0, 0.5158], ["N", 0.1667, 0.3333, 0.5158], ["N", 0.3333, 0.6667, 0.5158], ["N", 0.3333, 0.1667, 0.5158], ["N", 0.5, 0.5, 0.5158], ["N", 0.6667, 0.8333, 0.5158], ["N", 0.5, 0.0, 0.5158], ["N", 0.6667, 0.3333, 0.5158], ["N", 0.8333, 0.6667, 0.5158], ["N", 0.8333, 0.1667, 0.5158], ["Ga", 0.0, 0.5, 0.4752], ["Ga", 0.1667, 0.8333, 0.4752], ["Ga", 0.0, 0.0, 0.4752], ["Ga", 0.1667, 0.3333, 0.4752], ["Ga", 0.3333, 0.6667, 0.4752], ["Ga", 0.3333, 0.1667, 0.4752], ["Ga", 0.5, 0.5, 0.4752], ["Ga", 0.6667, 0.8333, 0.4752], ["Ga", 0.5, 0.0, 0.4752], ["Ga", 0.6667, 0.3333, 0.4752], ["Ga", 0.8333, 0.6667, 0.4752], ["Ga", 0.8333, 0.1667, 0.4752], ["N", 0.1667, 0.6667, 0.4619], ["N", 0.3333, 1.0, 0.4619], ["N", 0.1667, 0.1667, 0.4619], ["N", 0.3333, 0.5, 0.4619], ["N", 0.5, 0.8333, 0.4619], ["N", 0.5, 0.3333, 0.4619], ["N", 0.6667, 0.6667, 0.4619], ["N", 0.8333, 1.0, 0.4619], ["N", 0.6667, 0.1667, 0.4619], ["N", 0.8333, 0.5, 0.4619], ["N", 0.0, 0.8333, 0.4619], ["N", 1.0, 0.3333, 0.4619], ["Ga", 0.1667, 0.6667, 0.4212], ["Ga", 0.3333, 1.0, 0.4212], ["Ga", 0.1667, 0.1667, 0.4212], ["Ga", 0.3333, 0.5, 0.4212], ["Ga", 0.5, 0.8333, 0.4212], ["Ga", 0.5, 0.3333, 0.4212], ["Ga", 0.6667, 0.6667, 0.4212], ["Ga", 0.8333, 1.0, 0.4212], ["Ga", 0.6667, 0.1667, 0.4212], ["Ga", 0.8333, 0.5, 0.4212], ["Ga", 0.0, 0.8333, 0.4212], ["Ga", 1.0, 0.3333, 0.4212], ["N", 0.0, 0.5, 0.4079], ["N", 0.1667, 0.8333, 0.4079], ["N", 0.0, 0.0, 0.4079], ["N", 0.1667, 0.3333, 0.4079], ["N", 0.3333, 0.6667, 0.4079], ["N", 0.3333, 0.1667, 0.4079], ["N", 0.5, 0.5, 0.4079], ["N", 0.6667, 0.8333, 0.4079], ["N", 0.5, 0.0, 0.4079], ["N", 0.6667, 0.3333, 0.4079], ["N", 0.8333, 0.6667, 0.4079], ["N", 0.8333, 0.1667, 0.4079], ["Ga", 0.0, 0.5, 0.3672], ["Ga", 0.1667, 0.8333, 0.3672], ["Ga", 0.0, 0.0, 0.3672], ["Ga", 0.1667, 0.3333, 0.3672], ["Ga", 0.3333, 0.6667, 0.3672], ["Ga", 0.3333, 0.1667, 0.3672], ["Ga", 0.5, 0.5, 0.3672], ["Ga", 0.6667, 0.8333, 0.3672], ["Ga", 0.5, 0.0, 0.3672], ["Ga", 0.6667, 0.3333, 0.3672], ["Ga", 0.8333, 0.6667, 0.3672], ["Ga", 0.8333, 0.1667, 0.3672], ["N", 0.1667, 0.6667, 0.3539], ["N", 0.3333, 1.0, 0.3539], ["N", 0.1667, 0.1667, 0.3539], ["N", 0.3333, 0.5, 0.3539], ["N", 0.5, 0.8333, 0.3539], ["N", 0.5, 0.3333, 0.3539], ["N", 0.6667, 0.6667, 0.3539], ["N", 0.8333, 1.0, 0.3539], ["N", 0.6667, 0.1667, 0.3539], ["N", 0.8333, 0.5, 0.3539], ["N", 0.0, 0.8333, 0.3539], ["N", 1.0, 0.3333, 0.3539], ["H", 0.3333, 1.0, 0.3327], ["H", 0.1667, 0.1667, 0.3327], ["H", 0.3333, 0.5, 0.3327], ["H", 0.5, 0.8333, 0.3327], ["H", 0.6667, 0.6667, 0.3327], ["H", 0.6667, 0.1667, 0.3327], ["H", 0.8333, 0.5, 0.3327], ["H", 0.0, 0.8333, 0.3327], ["H", 1.0, 0.3333, 0.3327], ["Ga", 0.9992, 0.5059, 0.0023], ["Ga", 0.1641, 0.832, 0.0031], ["Ga", 0.0008, 0.0012, 0.9988], ["Ga", 0.1656, 0.3389, 0.0019], ["Ga", 0.3354, 0.6694, 0.9999], ["Ga", 0.3309, 0.1644, 0.0005], ["Ga", 0.4956, 0.4971, 0.9993], ["Ga", 0.6659, 0.8353, 0.0013], ["Ga", 0.499, 0.0015, 0.9998], ["Ga", 0.6645, 0.3344, 0.9995], ["Ga", 0.8266, 0.6653, 0.9994], ["Ga", 0.8339, 0.1722, 0.9989], ["N", 0.1685, 0.6668, 0.0147], ["N", 0.333, 0.9997, 0.0144], ["N", 0.1642, 0.1684, 0.0127], ["N", 0.3347, 0.5022, 0.0138], ["N", 0.5016, 0.8376, 0.014], ["N", 0.4977, 0.3318, 0.0133], ["N", 0.6615, 0.6653, 0.0132], ["N", 0.8359, 0.0054, 0.0123], ["N", 0.6668, 0.169, 0.0127], ["N", 0.8291, 0.5019, 0.0134], ["N", 0.9939, 0.8322, 0.0131], ["N", 0.997, 0.3362, 0.0138], ["Ga", 0.1677, 0.6665, 0.0546], ["Ga", 0.3343, 0.0003, 0.0544], ["Ga", 0.1662, 0.1664, 0.0537], ["Ga", 0.3344, 0.5009, 0.054], ["Ga", 0.5, 0.834, 0.0541], ["Ga", 0.4999, 0.3332, 0.0537], ["Ga", 0.6657, 0.666, 0.0538], ["Ga", 0.8342, 0.0013, 0.0534], ["Ga", 0.6667, 0.1669, 0.0535], ["Ga", 0.8322, 0.5003, 0.054], ["Ga", 0.9983, 0.833, 0.0539], ["Ga", 0.9992, 0.3332, 0.0542], ["N", 0.0, 0.5, 0.0673], ["N", 0.1667, 0.8333, 0.0673], ["N", 0.0, 0.0, 0.0673], ["N", 0.1667, 0.3333, 0.0673], ["N", 0.3333, 0.6667, 0.0673], ["N", 0.3333, 0.1667, 0.0673], ["N", 0.5, 0.5, 0.0673], ["N", 0.6667, 0.8333, 0.0673], ["N", 0.5, 0.0, 0.0673], ["N", 0.6667, 0.3333, 0.0673], ["N", 0.8333, 0.6667, 0.0673], ["N", 0.8333, 0.1667, 0.0673], ["Ga", 0.0, 0.5, 0.108], ["Ga", 0.1667, 0.8333, 0.108], ["Ga", 0.0, 0.0, 0.108], ["Ga", 0.1667, 0.3333, 0.108], ["Ga", 0.3333, 0.6667, 0.108], ["Ga", 0.3333, 0.1667, 0.108], ["Ga", 0.5, 0.5, 0.108], ["Ga", 0.6667, 0.8333, 0.108], ["Ga", 0.5, 0.0, 0.108], ["Ga", 0.6667, 0.3333, 0.108], ["Ga", 0.8333, 0.6667, 0.108], ["Ga", 0.8333, 0.1667, 0.108], ["N", 0.1667, 0.6667, 0.1213], ["N", 0.3333, 1.0, 0.1213], ["N", 0.1667, 0.1667, 0.1213], ["N", 0.3333, 0.5, 0.1213], ["N", 0.5, 0.8333, 0.1213], ["N", 0.5, 0.3333, 0.1213], ["N", 0.6667, 0.6667, 0.1213], ["N", 0.8333, 1.0, 0.1213], ["N", 0.6667, 0.1667, 0.1213], ["N", 0.8333, 0.5, 0.1213], ["N", 0.0, 0.8333, 0.1213], ["N", 1.0, 0.3333, 0.1213], ["Ga", 0.1667, 0.6667, 0.1619], ["Ga", 0.3333, 1.0, 0.1619], ["Ga", 0.1667, 0.1667, 0.1619], ["Ga", 0.3333, 0.5, 0.1619], ["Ga", 0.5, 0.8333, 0.1619], ["Ga", 0.5, 0.3333, 0.1619], ["Ga", 0.6667, 0.6667, 0.1619], ["Ga", 0.8333, 1.0, 0.1619], ["Ga", 0.6667, 0.1667, 0.1619], ["Ga", 0.8333, 0.5, 0.1619], ["Ga", 0.0, 0.8333, 0.1619], ["Ga", 1.0, 0.3333, 0.1619], ["N", 0.0, 0.5, 0.1752], ["N", 0.1667, 0.8333, 0.1752], ["N", 0.0, 0.0, 0.1752], ["N", 0.1667, 0.3333, 0.1752], ["N", 0.3333, 0.6667, 0.1752], ["N", 0.3333, 0.1667, 0.1752], ["N", 0.5, 0.5, 0.1752], ["N", 0.6667, 0.8333, 0.1752], ["N", 0.5, 0.0, 0.1752], ["N", 0.6667, 0.3333, 0.1752], ["N", 0.8333, 0.6667, 0.1752], ["N", 0.8333, 0.1667, 0.1752], ["Ga", 0.0, 0.5, 0.2159], ["Ga", 0.1667, 0.8333, 0.2159], ["Ga", 0.0, 0.0, 0.2159], ["Ga", 0.1667, 0.3333, 0.2159], ["Ga", 0.3333, 0.6667, 0.2159], ["Ga", 0.3333, 0.1667, 0.2159], ["Ga", 0.5, 0.5, 0.2159], ["Ga", 0.6667, 0.8333, 0.2159], ["Ga", 0.5, 0.0, 0.2159], ["Ga", 0.6667, 0.3333, 0.2159], ["Ga", 0.8333, 0.6667, 0.2159], ["Ga", 0.8333, 0.1667, 0.2159], ["N", 0.1667, 0.6667, 0.2292], ["N", 0.3333, 1.0, 0.2292], ["N", 0.1667, 0.1667, 0.2292], ["N", 0.3333, 0.5, 0.2292], ["N", 0.5, 0.8333, 0.2292], ["N", 0.5, 0.3333, 0.2292], ["N", 0.6667, 0.6667, 0.2292], ["N", 0.8333, 1.0, 0.2292], ["N", 0.6667, 0.1667, 0.2292], ["N", 0.8333, 0.5, 0.2292], ["N", 0.0, 0.8333, 0.2292], ["N", 1.0, 0.3333, 0.2292], ["H", 0.3333, 1.0, 0.2504], ["H", 0.1667, 0.1667, 0.2504], ["H", 0.3333, 0.5, 0.2504], ["H", 0.5, 0.8333, 0.2504], ["H", 0.6667, 0.6667, 0.2504], ["H", 0.6667, 0.1667, 0.2504], ["H", 0.8333, 0.5, 0.2504], ["H", 0.0, 0.8333, 0.2504], ["H", 1.0, 0.3333, 0.2504], ["O", 0.2264, 0.9943, 0.9176], ["O", 0.7137, 0.7705, 0.8186], ["N", 0.8224, 0.289, 0.6594], ["O", 0.1625, 0.8237, 0.9654], ["O", 0.5051, 0.4943, 0.6216], ["Ga", 0.0093, 0.3664, 0.9469], ["Ga", 0.5117, 0.8376, 0.9477], ["O", 0.8119, 0.8467, 0.909], ["O", 0.8223, 0.7559, 0.7599], ["O", 0.6678, 0.2526, 0.7048], ["O", 0.6605, 0.3538, 0.6214], ["Ga", 0.3083, 0.524, 0.769], ["Ga", 0.4568, 0.4418, 0.8195], ["O", 0.3922, 0.5544, 0.915], ["O", 0.79, 0.8199, 0.6694], ["Ga", 0.4218, 0.8074, 0.6682], ["O", 0.9575, 0.6954, 0.8096], ["Ga", 0.3904, 0.6022, 0.8557], ["Ga", 0.0406, 0.4507, 0.8759], ["Ga", 0.5187, 0.4466, 0.8751], ["N", 0.5036, 0.0044, 0.9593], ["O", 0.6309, 0.7715, 0.719], ["O", 0.0218, 0.5016, 0.6208], ["O", 0.036, 0.7541, 0.6676], ["O", 0.4554, 0.7655, 0.8349], ["Ga", 0.846, 0.6131, 0.8894], ["Ga", 0.6811, 0.3114, 0.8813], ["Ga", 0.2101, 0.098, 0.8011], ["Ga", 0.2816, 0.627, 0.9081], ["Ga", 0.3176, 0.4133, 0.9394], ["O", 0.2506, 0.768, 0.9211], ["O", 0.6794, 0.8084, 0.6202], ["Ga", 0.0831, 0.6602, 0.786], ["Ga", 0.7269, 0.3987, 0.7632], ["O", 0.3633, 0.6836, 0.9627], ["O", 0.8216, 0.0595, 0.8222], ["Ga", 0.1571, 0.2525, 0.8523], ["O", 0.1755, 0.1008, 0.8619], ["O", 0.8064, 0.6763, 0.7131], ["Ga", 0.5662, 0.0546, 0.7062], ["Ga", 0.9617, 0.0978, 0.797], ["Ga", 0.8477, 0.6885, 0.6765], ["N", 0.3042, 0.7273, 0.7017], ["N", 0.5657, 0.0003, 0.7984], ["O", 0.2383, 0.8358, 0.7662], ["O", 0.2113, 0.2531, 0.9205], ["O", 0.9886, 0.1255, 0.6626], ["O", 0.325, 0.922, 0.6671], ["Ga", 0.0785, 0.6704, 0.9408], ["O", 0.0023, 0.9992, 0.6197], ["Ga", 0.6456, 0.4827, 0.9419], ["O", 0.9945, 0.7176, 0.9133], ["Ga", 0.2149, 0.5212, 0.7032], ["Ga", 0.4925, 0.3356, 0.6394], ["Ga", 0.1383, 0.1718, 0.6372], ["N", 0.2798, 0.1348, 0.7649], ["N", 0.6638, 0.4847, 0.9035], ["Ga", 0.1888, 0.8097, 0.6927], ["O", 0.3029, 0.1207, 0.9636], ["O", 0.8635, 0.0702, 0.7655], ["Be", 0.6976, 0.6679, 0.8446], ["O", 0.2322, 0.729, 0.8114], ["Ga", 0.9826, 0.2886, 0.6748], ["Ga", 0.6661, 0.8286, 0.8897], ["Ga", 0.9746, 0.4076, 0.7498], ["O", 0.1264, 0.5001, 0.7744], ["O", 0.6616, 0.3369, 0.9605], ["Ga", 0.8234, 0.161, 0.8525], ["Ga", 0.1877, 0.4989, 0.6359], ["Ga", 0.8414, 0.9596, 0.6412], ["N", 0.3501, 0.668, 0.6249], ["Ga", 0.3273, 0.0062, 0.635], ["O", 0.3379, 0.536, 0.7306], ["O", 0.5672, 0.9671, 0.7385], ["O", 0.5105, 0.6917, 0.6712], ["Ga", 0.4359, 0.3101, 0.7675], ["Ga", 0.5401, 0.0015, 0.887], ["Ga", 0.2766, 0.7757, 0.8481], ["Ga", 0.3855, 0.8439, 0.7879], ["O", 0.4827, 0.4606, 0.9609], ["O", 0.1721, 0.8501, 0.6189], ["Be", 0.6515, 0.7902, 0.6865], ["Ga", 0.3401, 0.1036, 0.8605], ["O", 0.8406, 0.2141, 0.96], ["Ga", 0.9412, 0.7096, 0.7389], ["Ga", 0.4578, 0.7501, 0.7308], ["O", 0.788, 0.083, 0.6201], ["Be", 0.9724, 0.7277, 0.8413], ["O", 0.4055, 0.0776, 0.7164], ["O", 0.791, 0.6577, 0.9605], ["O", 0.6766, 0.9716, 0.8659], ["N", 0.2328, 0.6098, 0.8699], ["Ga", 0.639, 0.897, 0.8239], ["Ga", 0.5607, 0.161, 0.8142], ["Ga", 0.5107, 0.2735, 0.7081], ["Ga", 0.2649, 0.9882, 0.7444], ["O", 0.5832, 0.6686, 0.869], ["Ga", 0.6761, 0.109, 0.6462], ["O", 0.0829, 0.477, 0.9163], ["Ga", 0.846, 0.4553, 0.6378], ["O", 0.6758, 0.8475, 0.9626], ["O", 0.8748, 0.463, 0.8771], ["Ga", 0.1759, 0.8473, 0.8929], ["N", 0.9232, 0.5523, 0.7581], ["N", 0.0054, 0.2787, 0.8633], ["N", 0.4124, 0.4492, 0.7841], ["O", 0.8892, 0.6537, 0.6222], ["N", 0.6629, 0.1686, 0.9053], ["O", 0.4922, 0.2639, 0.8741], ["O", 0.1022, 0.7687, 0.8588], ["O", 0.1628, 0.3703, 0.9642], ["Ga", 0.6606, 0.1788, 0.943], ["Be", 0.7344, 0.737, 0.7326], ["Ga", 0.3213, 0.9689, 0.9474], ["O", 0.9978, 0.5163, 0.9639], ["O", 0.6181, 0.5022, 0.8391], ["O", 0.5916, 0.3123, 0.7911], ["O", 0.1071, 0.8537, 0.7223], ["N", 0.6021, 0.9726, 0.6748], ["N", 0.1692, 0.4242, 0.6701], ["O", 0.7898, 0.27, 0.7609], ["N", 0.3166, 0.1712, 0.6258], ["O", 0.6829, 0.2123, 0.846], ["Be", 0.7661, 0.3532, 0.6832], ["O", 0.4263, 0.7225, 0.7694], ["Ga", 0.5142, 0.6579, 0.6348], ["O", 0.4715, 0.3278, 0.6762], ["Ga", 0.8226, 0.8318, 0.9452], ["O", 0.0175, 0.9619, 0.799], ["Ga", 0.6994, 0.0699, 0.7664], ["O", 0.1623, 0.329, 0.6179], ["O", 0.9923, 0.9841, 0.9593], ["Ga", 0.8615, 0.7867, 0.7969], ["O", 0.7922, 0.4993, 0.6718], ["O", 0.5055, 0.044, 0.6218], ["O", 0.5256, 0.8446, 0.9095], ["O", 0.139, 0.2189, 0.8121], ["Be", 0.0372, 0.7555, 0.6353], ["O", 0.0215, 0.3888, 0.7146], ["N", 0.3508, 0.4148, 0.853], ["O", 0.5757, 0.3824, 0.74], ["N", 0.3625, 0.9457, 0.8713], ["O", 0.3701, 0.1155, 0.8216], ["Ga", 0.1598, 0.0927, 0.9373], ["O", 0.8455, 0.7093, 0.8583]]}, "definitions": "The barrier for holes is the channel's valence edge less the insulator's, and that for electrons is the insulator's conduction edge less the channel's. By our own rule, the glass's valence edge passes over one filled level for every 20 anions, which in oxides usually puts it 0.2 to 0.7 eV under the highest, and with nitrogen can put it further. Its conduction edge passes over up to as many empty levels that are spread over fewer than ten atoms.", "run_times": ["r²SCAN and HSE06 on the channel's crystal (4 atoms): 11 s on 16 vCPUs (Intel Xeon).", "melt, quench and vibrations of the glass with PET-MAD, 6 runs (132 atoms): 1,112 to 2,345 s each on 4 vCPUs (AMD EPYC, Intel Xeon).", "r²SCAN relaxation of the glass in the DFT code, 6 runs (132 atoms): 238 to 666 s each on 16 vCPUs (AMD EPYC).", "levels of the glass in the DFT code, once with HSE06 and twice with dielectric-dependent PBE0, 6 runs (132 atoms): 430 to 1,389 s each on 16 vCPUs (AMD EPYC, Intel Xeon).", "melt and quench of the insulator on the channel with PET-MAD, 10 runs (313 atoms): 888 to 1,749 s each on 16 vCPUs (AMD EPYC, Intel Xeon).", "r²SCAN relaxation of the stack in the DFT code, 10 runs (403 atoms): 403 to 1,010 s each on 16 vCPUs (AMD EPYC, Intel Xeon)."]}